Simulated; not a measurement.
{"series": "A molecule breaks one of its bonds on a bare surface (the surface: bare GaSb(110))", "what_changes": "the etchant", "about": "These values are gathered from the members' own records, and the series may have further members that aren't given here. A pair of members is compared in the methods that have both. The methods disagree on it if two put it in opposite orders, each by more than any stated margin, and it's otherwise too close to tell if one is within that margin. Signs are counted likewise. A percentage is null where the mean size is within the margin. Agreement between methods doesn't show that they're right.", "quantities": [{"quantity": "the barrier from the lowest earlier minimum on the surface to the saddle, in eV", "methods_and_checks": ["Plane-wave PAW DFT on slabs in VASP 6.6.1, with no zero-point terms. A learned potential proposed the structures, r²SCAN+rVV10 converged them, and any other method is a single point on those. This sort of step hasn't been checked against measurements. Where 17 saddles from the same search were set against experiments, mostly for small molecules on silicon and metals, r²SCAN+rVV10's energy from the gas was off by 0.38 eV on average (70% of their mean size), and too low in 16. These checks, and any counts of repeated searches, are from calculations in our DFT code, another code. The quickest 26 of 28 steps that were searched afresh in both codes had the same sort of outcome, though in one a search found only a part of the path. Their r²SCAN+rVV10 barriers and other energies differed by a mean 0.018 eV (under 2%), and by at most 0.05 eV but for two reaction energies (0.13 and 0.28 eV), whose searches probably found different products. The other 2 weren't compared. RPBE has no dispersion term, so can put a state that dispersion binds, as it does a large adsorbed molecule, far too high. The methods' agreement is therefore also counted without it."], "members": [{"member": "Br₂", "note": "A path with no barrier was found."}, {"member": "CH₂F₂", "r²SCAN+rVV10": 0.82, "HSE06-D3(BJ)": 1.02, "rev-vdW-DF2": 0.8, "RPBE": 1.06}, {"member": "CH₃Cl", "r²SCAN+rVV10": 0.5, "HSE06-D3(BJ)": 0.62, "rev-vdW-DF2": 0.49, "RPBE": 0.69}, {"member": "CH₃F", "r²SCAN+rVV10": 0.58, "HSE06-D3(BJ)": 0.74, "rev-vdW-DF2": 0.56, "RPBE": 0.81}, {"member": "COF₂", "note": "Its own record lists a doubt. Its path starts from an adduct with the surface, whose forming wasn't followed.", "r²SCAN+rVV10": 0.39, "HSE06-D3(BJ)": 0.67, "rev-vdW-DF2": 0.2, "RPBE": 0.48}, {"member": "Cl₂", "note": "A path with no barrier was found."}, {"member": "NF₃", "r²SCAN+rVV10": 0.07, "HSE06-D3(BJ)": 0.28, "rev-vdW-DF2": 0.04, "RPBE": 0.2}, {"member": "PF₃", "note": "Its own record lists a doubt. Its saddle is very loose, or another motion's.", "r²SCAN+rVV10": 0.77, "HSE06-D3(BJ)": 0.81, "rev-vdW-DF2": 0.57, "RPBE": 0.72}, {"member": "SF₄", "note": "A path with no barrier was found."}, {"member": "XeF₂", "note": "A path with no barrier was found."}], "agreement": {"margin": 0.03, "all methods but RPBE": {"on_each_member's_sign": {"agree": 6, "disagree": 0}, "on_each_pair's_order": {"agree": 13, "disagree": 1, "too_close_to_tell": 1}}, "all methods": {"on_each_member's_sign": {"agree": 6, "disagree": 0}, "on_each_pair's_order": {"agree": 12, "disagree": 2, "too_close_to_tell": 1}}, "HSE06-D3(BJ) against r²SCAN+rVV10": {"on_each_member's_sign": {"agree": 6, "disagree": 0}, "on_each_pair's_order": {"agree": 14, "disagree": 1}, "mean_difference": 0.168, "mean_absolute_difference_as_percent_of_the_mean_size": 32.3, "mean_absolute_difference_in_changes_between_members_as_percent_of_their_mean_size": 30.4}, "rev-vdW-DF2 against r²SCAN+rVV10": {"on_each_member's_sign": {"agree": 6, "disagree": 0}, "on_each_pair's_order": {"agree": 14, "disagree": 0, "too_close_to_tell": 1}, "mean_difference": -0.0783, "mean_absolute_difference_as_percent_of_the_mean_size": 15.0, "mean_absolute_difference_in_changes_between_members_as_percent_of_their_mean_size": 29.6}, "RPBE against r²SCAN+rVV10": {"on_each_member's_sign": {"agree": 6, "disagree": 0}, "on_each_pair's_order": {"agree": 13, "disagree": 1, "too_close_to_tell": 1}, "mean_difference": 0.138, "mean_absolute_difference_as_percent_of_the_mean_size": 29.7, "mean_absolute_difference_in_changes_between_members_as_percent_of_their_mean_size": 38.8}}}, {"quantity": "the largest rise on the whole way from the reactants to the products, any desorption included, in eV", "methods_and_checks": ["Plane-wave PAW DFT on slabs in VASP 6.6.1, with no zero-point terms. A learned potential proposed the structures, r²SCAN+rVV10 converged them, and any other method is a single point on those. This sort of step hasn't been checked against measurements. Where 17 saddles from the same search were set against experiments, mostly for small molecules on silicon and metals, r²SCAN+rVV10's energy from the gas was off by 0.38 eV on average (70% of their mean size), and too low in 16. These checks, and any counts of repeated searches, are from calculations in our DFT code, another code. The quickest 26 of 28 steps that were searched afresh in both codes had the same sort of outcome, though in one a search found only a part of the path. Their r²SCAN+rVV10 barriers and other energies differed by a mean 0.018 eV (under 2%), and by at most 0.05 eV but for two reaction energies (0.13 and 0.28 eV), whose searches probably found different products. The other 2 weren't compared. RPBE has no dispersion term, so can put a state that dispersion binds, as it does a large adsorbed molecule, far too high. The methods' agreement is therefore also counted without it."], "members": [{"member": "Br₂", "note": "No saddle was found.", "r²SCAN+rVV10": 0.0}, {"member": "CH₂F₂", "r²SCAN+rVV10": 0.82, "HSE06-D3(BJ)": 1.02, "rev-vdW-DF2": 0.8, "RPBE": 1.16}, {"member": "CH₃Cl", "r²SCAN+rVV10": 0.5, "HSE06-D3(BJ)": 0.62, "rev-vdW-DF2": 0.49, "RPBE": 0.8}, {"member": "CH₃F", "r²SCAN+rVV10": 0.58, "HSE06-D3(BJ)": 0.74, "rev-vdW-DF2": 0.56, "RPBE": 0.88}, {"member": "COF₂", "note": "Its own record lists a doubt. Its path starts from an adduct with the surface, whose forming wasn't followed.", "r²SCAN+rVV10": 0.39, "HSE06-D3(BJ)": 0.67, "rev-vdW-DF2": 0.2, "RPBE": 0.62}, {"member": "Cl₂", "note": "No saddle was found.", "r²SCAN+rVV10": 0.0}, {"member": "NF₃", "r²SCAN+rVV10": 0.07, "HSE06-D3(BJ)": 0.28, "rev-vdW-DF2": 0.04, "RPBE": 0.34}, {"member": "PF₃", "note": "Its own record lists a doubt. Its saddle is very loose, or another motion's.", "r²SCAN+rVV10": 0.77, "HSE06-D3(BJ)": 0.81, "rev-vdW-DF2": 0.57, "RPBE": 0.88}, {"member": "SF₄", "note": "A path with no barrier was found. The rise from the adsorbed complex is unknown."}, {"member": "XeF₂", "note": "No saddle was found.", "r²SCAN+rVV10": 0.0}], "agreement": {"margin": 0.03, "all methods but RPBE": {"on_each_member's_sign": {"agree": 6, "disagree": 0}, "on_each_pair's_order": {"agree": 13, "disagree": 1, "too_close_to_tell": 1}}, "all methods": {"on_each_member's_sign": {"agree": 6, "disagree": 0}, "on_each_pair's_order": {"agree": 13, "disagree": 1, "too_close_to_tell": 1}}, "HSE06-D3(BJ) against r²SCAN+rVV10": {"on_each_member's_sign": {"agree": 6, "disagree": 0}, "on_each_pair's_order": {"agree": 14, "disagree": 1}, "mean_difference": 0.168, "mean_absolute_difference_as_percent_of_the_mean_size": 32.3, "mean_absolute_difference_in_changes_between_members_as_percent_of_their_mean_size": 30.4}, "rev-vdW-DF2 against r²SCAN+rVV10": {"on_each_member's_sign": {"agree": 6, "disagree": 0}, "on_each_pair's_order": {"agree": 14, "disagree": 0, "too_close_to_tell": 1}, "mean_difference": -0.0783, "mean_absolute_difference_as_percent_of_the_mean_size": 15.0, "mean_absolute_difference_in_changes_between_members_as_percent_of_their_mean_size": 29.6}, "RPBE against r²SCAN+rVV10": {"on_each_member's_sign": {"agree": 6, "disagree": 0}, "on_each_pair's_order": {"agree": 14, "disagree": 0, "too_close_to_tell": 1}, "mean_difference": 0.258, "mean_absolute_difference_as_percent_of_the_mean_size": 49.5, "mean_absolute_difference_in_changes_between_members_as_percent_of_their_mean_size": 28.0}}}, {"quantity": "the saddle's energy from the gas, in eV", "methods_and_checks": ["Plane-wave PAW DFT on slabs in VASP 6.6.1, with no zero-point terms. A learned potential proposed the structures, r²SCAN+rVV10 converged them, and any other method is a single point on those. This sort of step hasn't been checked against measurements. Where 17 saddles from the same search were set against experiments, mostly for small molecules on silicon and metals, r²SCAN+rVV10's energy from the gas was off by 0.38 eV on average (70% of their mean size), and too low in 16. These checks, and any counts of repeated searches, are from calculations in our DFT code, another code. The quickest 26 of 28 steps that were searched afresh in both codes had the same sort of outcome, though in one a search found only a part of the path. Their r²SCAN+rVV10 barriers and other energies differed by a mean 0.018 eV (under 2%), and by at most 0.05 eV but for two reaction energies (0.13 and 0.28 eV), whose searches probably found different products. The other 2 weren't compared. RPBE has no dispersion term, so can put a state that dispersion binds, as it does a large adsorbed molecule, far too high. The methods' agreement is therefore also counted without it."], "members": [{"member": "Br₂", "note": "A path with no barrier was found."}, {"member": "CH₂F₂", "r²SCAN+rVV10": 0.49, "HSE06-D3(BJ)": 0.72, "rev-vdW-DF2": 0.55, "RPBE": 1.16}, {"member": "CH₃Cl", "r²SCAN+rVV10": 0.02, "HSE06-D3(BJ)": 0.07, "rev-vdW-DF2": 0.07, "RPBE": 0.8}, {"member": "CH₃F", "r²SCAN+rVV10": 0.18, "HSE06-D3(BJ)": 0.38, "rev-vdW-DF2": 0.26, "RPBE": 0.88}, {"member": "COF₂", "note": "Its own record lists a doubt. Its path starts from an adduct with the surface, whose forming wasn't followed.", "r²SCAN+rVV10": -0.02, "HSE06-D3(BJ)": 0.27, "rev-vdW-DF2": -0.1, "RPBE": 0.62}, {"member": "Cl₂", "note": "A path with no barrier was found."}, {"member": "NF₃", "r²SCAN+rVV10": -0.12, "HSE06-D3(BJ)": 0.13, "rev-vdW-DF2": -0.1, "RPBE": 0.34}, {"member": "PF₃", "note": "Its own record lists a doubt. Its saddle is very loose, or another motion's.", "r²SCAN+rVV10": 0.24, "HSE06-D3(BJ)": 0.24, "rev-vdW-DF2": 0.24, "RPBE": 0.88}, {"member": "SF₄", "note": "A path with no barrier was found."}, {"member": "XeF₂", "note": "A path with no barrier was found."}], "agreement": {"margin": 0.03, "all methods but RPBE": {"on_each_member's_sign": {"agree": 3, "disagree": 2, "too_close_to_tell": 1}, "on_each_pair's_order": {"agree": 10, "disagree": 3, "too_close_to_tell": 2}}, "all methods": {"on_each_member's_sign": {"agree": 3, "disagree": 2, "too_close_to_tell": 1}, "on_each_pair's_order": {"agree": 10, "disagree": 3, "too_close_to_tell": 2}}, "HSE06-D3(BJ) against r²SCAN+rVV10": {"on_each_member's_sign": {"agree": 3, "disagree": 1, "too_close_to_tell": 2}, "on_each_pair's_order": {"agree": 11, "disagree": 3, "too_close_to_tell": 1}, "mean_difference": 0.17, "mean_absolute_difference_as_percent_of_the_mean_size": 95.3, "mean_absolute_difference_in_changes_between_members_as_percent_of_their_mean_size": 52.1}, "rev-vdW-DF2 against r²SCAN+rVV10": {"on_each_member's_sign": {"agree": 4, "disagree": 0, "too_close_to_tell": 2}, "on_each_pair's_order": {"agree": 13, "disagree": 0, "too_close_to_tell": 2}, "mean_difference": 0.0217, "mean_absolute_difference_as_percent_of_the_mean_size": 27.1, "mean_absolute_difference_in_changes_between_members_as_percent_of_their_mean_size": 25.3}, "RPBE against r²SCAN+rVV10": {"on_each_member's_sign": {"agree": 3, "disagree": 1, "too_close_to_tell": 2}, "on_each_pair's_order": {"agree": 14, "disagree": 0, "too_close_to_tell": 1}, "mean_difference": 0.648, "mean_absolute_difference_as_percent_of_the_mean_size": 363.6, "mean_absolute_difference_in_changes_between_members_as_percent_of_their_mean_size": 45.4}}}, {"quantity": "the reaction energy, in eV", "methods_and_checks": ["Plane-wave PAW DFT on slabs in VASP 6.6.1, with no zero-point terms. A learned potential proposed the structures, r²SCAN+rVV10 converged them, and any other method is a single point on those. This sort of step hasn't been checked against measurements. Where 17 saddles from the same search were set against experiments, mostly for small molecules on silicon and metals, r²SCAN+rVV10's energy from the gas was off by 0.38 eV on average (70% of their mean size), and too low in 16. These checks, and any counts of repeated searches, are from calculations in our DFT code, another code. The quickest 26 of 28 steps that were searched afresh in both codes had the same sort of outcome, though in one a search found only a part of the path. Their r²SCAN+rVV10 barriers and other energies differed by a mean 0.018 eV (under 2%), and by at most 0.05 eV but for two reaction energies (0.13 and 0.28 eV), whose searches probably found different products. The other 2 weren't compared. RPBE has no dispersion term, so can put a state that dispersion binds, as it does a large adsorbed molecule, far too high. The methods' agreement is therefore also counted without it. A member's note names its product. In a plain one just one of the gas's bonds has parted, no halogen has taken the site of one of the surface's anions, and no two of those have bonded. A product that has reacted further can lie far lower, and so doesn't compare with plain ones."], "members": [{"member": "Br₂", "note": "Its path ends as 2 Br (each on 1 Ga). It's to the lowest product found, which is at another bond or site than the path. The path's own is -2.88 eV in r²SCAN+rVV10. The lowest product found is Br (on 1 Ga) + Br (on 1 Sb).", "r²SCAN+rVV10": -3.22, "HSE06-D3(BJ)": -3.38, "rev-vdW-DF2": -3.0, "RPBE": -2.34}, {"member": "CH₂F₂", "note": "Its path ends as CH₂F (on 1 Sb) + F (on 1 Ga). It's to the lowest product found, which is at another bond or site than the path. The path's own is -0.76 eV in r²SCAN+rVV10. The lowest product found with no other bond of the gas parted is another form of CH₂F (on 1 Sb) + F (on 1 Ga).", "r²SCAN+rVV10": -0.98, "HSE06-D3(BJ)": -0.92, "rev-vdW-DF2": -0.88, "RPBE": -0.43}, {"member": "CH₃Cl", "note": "Its path ends as CH₃ (on 1 Sb) + Cl (on 1 Ga). It's to the lowest product found, which is at another bond or site than the path. The path's own is -1.44 eV in r²SCAN+rVV10. The lowest product found with no other bond of the gas parted is another form of CH₃ (on 1 Sb) + Cl (on 1 Ga).", "r²SCAN+rVV10": -1.69, "HSE06-D3(BJ)": -1.77, "rev-vdW-DF2": -1.52, "RPBE": -0.98}, {"member": "CH₃F", "note": "Its path ends as CH₃ (on 1 Sb) + F (on 1 Ga). It's to the lowest product found, which is at another bond or site than the path. The path's own is -1.39 eV in r²SCAN+rVV10. The lowest product found with no other bond of the gas parted is another form of CH₃ (on 1 Sb) + F (on 1 Ga).", "r²SCAN+rVV10": -1.54, "HSE06-D3(BJ)": -1.51, "rev-vdW-DF2": -1.38, "RPBE": -1.0}, {"member": "COF₂", "note": "Its own record lists a doubt. Its path starts from an adduct with the surface, whose forming wasn't followed. Its path ends as COF (on 1 Sb) + F (on 1 Ga). It's to the lowest product found, which is at another bond or site than the path. The path's own is -0.80 eV in r²SCAN+rVV10. The lowest product found with no other bond of the gas parted is another form of COF (on 1 Sb) + F (on 1 Ga).", "r²SCAN+rVV10": -1.11, "HSE06-D3(BJ)": -1.0, "rev-vdW-DF2": -1.1, "RPBE": -0.59}, {"member": "Cl₂", "note": "Its path ends as Cl (on 1 Ga) + Cl (on 1 Sb). It's to the lowest product found, which is at another bond or site than the path. The path's own is -3.25 eV in r²SCAN+rVV10. The lowest product found is another form of Cl (on 1 Ga) + Cl (on 1 Sb).", "r²SCAN+rVV10": -3.66, "HSE06-D3(BJ)": -3.69, "rev-vdW-DF2": -3.41, "RPBE": -2.85}, {"member": "NF₃", "note": "Its path ends as F (on 1 Ga) + NF₂ (on 1 Sb). It's to the lowest product found, which is at another bond or site than the path. The path's own is -2.13 eV in r²SCAN+rVV10. The lowest product found with no other bond of the gas parted is another form of F (on 1 Ga) + NF₂ (on 1 Sb).", "r²SCAN+rVV10": -2.57, "HSE06-D3(BJ)": -2.42, "rev-vdW-DF2": -2.49, "RPBE": -1.94}, {"member": "PF₃", "note": "Its own record lists a doubt. Its path ends as F (on 1 Ga) + PF₂ (on 1 Sb). It's to the lowest product found, which is at another bond or site than the path. The path's own is +0.05 eV in r²SCAN+rVV10. The lowest product found with no other bond of the gas parted is another form of F (on 1 Ga) + PF₂ (on 1 Sb).", "r²SCAN+rVV10": -0.14, "HSE06-D3(BJ)": -0.22, "rev-vdW-DF2": -0.14, "RPBE": 0.37}, {"member": "SF₄", "note": "Its path ends as F (on 1 Ga) + SF₃ (on 1 Sb). It's to the lowest product found, which is at another bond or site than the path. The path's own is -0.78 eV in r²SCAN+rVV10. The lowest product found with no other bond of the gas parted is another form of F (on 1 Ga) + SF₃ (on 1 Sb).", "r²SCAN+rVV10": -1.78, "HSE06-D3(BJ)": -1.74, "rev-vdW-DF2": -1.81, "RPBE": -1.13}, {"member": "XeF₂", "note": "The value isn't for a plain product, since two of the gas's bonds have parted. A separate search gave no usable product with just one of the gas's bonds parted. Its path ends as 2 F (each on 1 Ga) + Xe (near the surface, with no covalent bond to it).", "r²SCAN+rVV10": -5.12, "HSE06-D3(BJ)": -5.12, "rev-vdW-DF2": -4.8, "RPBE": -4.26}], "agreement": {"margin": 0.03, "all methods but RPBE": {"on_each_member's_sign": {"agree": 10, "disagree": 0}, "on_each_pair's_order": {"agree": 44, "disagree": 0, "too_close_to_tell": 1}}, "all methods": {"on_each_member's_sign": {"agree": 9, "disagree": 1}, "on_each_pair's_order": {"agree": 43, "disagree": 0, "too_close_to_tell": 2}}, "HSE06-D3(BJ) against r²SCAN+rVV10": {"on_each_member's_sign": {"agree": 10, "disagree": 0}, "on_each_pair's_order": {"agree": 44, "disagree": 0, "too_close_to_tell": 1}, "mean_difference": 0.004, "mean_absolute_difference_as_percent_of_the_mean_size": 3.4, "mean_absolute_difference_in_changes_between_members_as_percent_of_their_mean_size": 6.5}, "rev-vdW-DF2 against r²SCAN+rVV10": {"on_each_member's_sign": {"agree": 10, "disagree": 0}, "on_each_pair's_order": {"agree": 45, "disagree": 0}, "mean_difference": 0.128, "mean_absolute_difference_as_percent_of_the_mean_size": 6.1, "mean_absolute_difference_in_changes_between_members_as_percent_of_their_mean_size": 8.1}, "RPBE against r²SCAN+rVV10": {"on_each_member's_sign": {"agree": 9, "disagree": 1}, "on_each_pair's_order": {"agree": 44, "disagree": 0, "too_close_to_tell": 1}, "mean_difference": 0.666, "mean_absolute_difference_as_percent_of_the_mean_size": 30.5, "mean_absolute_difference_in_changes_between_members_as_percent_of_their_mean_size": 9.8}}}, {"quantity": "the adsorption energy, in eV", "methods_and_checks": ["Plane-wave PAW DFT on slabs in VASP 6.6.1, with no zero-point terms. A learned potential proposed the structures, r²SCAN+rVV10 converged them, and any other method is a single point on those. This sort of step hasn't been checked against measurements. Where 17 saddles from the same search were set against experiments, mostly for small molecules on silicon and metals, r²SCAN+rVV10's energy from the gas was off by 0.38 eV on average (70% of their mean size), and too low in 16. These checks, and any counts of repeated searches, are from calculations in our DFT code, another code. The quickest 26 of 28 steps that were searched afresh in both codes had the same sort of outcome, though in one a search found only a part of the path. Their r²SCAN+rVV10 barriers and other energies differed by a mean 0.018 eV (under 2%), and by at most 0.05 eV but for two reaction energies (0.13 and 0.28 eV), whose searches probably found different products. The other 2 weren't compared. RPBE has no dispersion term, so can put a state that dispersion binds, as it does a large adsorbed molecule, far too high. The methods' agreement is therefore also counted without it."], "members": [{"member": "CH₂F₂", "r²SCAN+rVV10": -0.33, "HSE06-D3(BJ)": -0.3, "rev-vdW-DF2": -0.25, "RPBE": 0.11}, {"member": "CH₃Cl", "r²SCAN+rVV10": -0.48, "HSE06-D3(BJ)": -0.55, "rev-vdW-DF2": -0.42, "RPBE": 0.1}, {"member": "CH₃F", "r²SCAN+rVV10": -0.4, "HSE06-D3(BJ)": -0.36, "rev-vdW-DF2": -0.31, "RPBE": 0.07}, {"member": "COF₂", "note": "Its own record lists a doubt. Its path starts from an adduct with the surface, whose forming wasn't followed.", "r²SCAN+rVV10": -0.41, "HSE06-D3(BJ)": -0.4, "rev-vdW-DF2": -0.29, "RPBE": 0.14}, {"member": "NF₃", "r²SCAN+rVV10": -0.19, "HSE06-D3(BJ)": -0.15, "rev-vdW-DF2": -0.15, "RPBE": 0.14}, {"member": "PF₃", "note": "Its own record lists a doubt.", "r²SCAN+rVV10": -0.52, "HSE06-D3(BJ)": -0.57, "rev-vdW-DF2": -0.32, "RPBE": 0.16}], "agreement": {"margin": 0.03, "all methods but RPBE": {"on_each_member's_sign": {"agree": 6, "disagree": 0}, "on_each_pair's_order": {"agree": 11, "disagree": 1, "too_close_to_tell": 3}}, "all methods": {"on_each_member's_sign": {"agree": 0, "disagree": 6}, "on_each_pair's_order": {"agree": 4, "disagree": 4, "too_close_to_tell": 7}}, "HSE06-D3(BJ) against r²SCAN+rVV10": {"on_each_member's_sign": {"agree": 6, "disagree": 0}, "on_each_pair's_order": {"agree": 13, "disagree": 0, "too_close_to_tell": 2}, "mean_difference": 0.0, "mean_absolute_difference_as_percent_of_the_mean_size": 10.3, "mean_absolute_difference_in_changes_between_members_as_percent_of_their_mean_size": 39.8}, "rev-vdW-DF2 against r²SCAN+rVV10": {"on_each_member's_sign": {"agree": 6, "disagree": 0}, "on_each_pair's_order": {"agree": 11, "disagree": 1, "too_close_to_tell": 3}, "mean_difference": 0.0983, "mean_absolute_difference_as_percent_of_the_mean_size": 25.3, "mean_absolute_difference_in_changes_between_members_as_percent_of_their_mean_size": 46.9}, "RPBE against r²SCAN+rVV10": {"on_each_member's_sign": {"agree": 0, "disagree": 6}, "on_each_pair's_order": {"agree": 4, "disagree": 3, "too_close_to_tell": 8}, "mean_difference": 0.508, "mean_absolute_difference_as_percent_of_the_mean_size": 130.9, "mean_absolute_difference_in_changes_between_members_as_percent_of_their_mean_size": 106.6}}}]}